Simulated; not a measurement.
{"formula": "LaOCl", "space_group": "P4/nmm", "property": "band gap", "method": {"name": "HSE06, without phonons or spin–orbit coupling, but for the values that name the coupling", "program": "dft"}, "values": {"band_gap_eV": 5.7, "gap_type": "direct", "valence_top_at": "Γ", "conduction_bottom_at": "Γ", "least_direct_gap_eV": 5.7, "band_gap_with_spin_orbit_eV": 5.66}, "structure": {"origin_choice": 2, "cell": {"a": 4.119, "c": 6.947}, "sites": [["La", "2c", 0.25, 0.25, 0.1744], ["O", "2a", 0.75, 0.25, 0], ["Cl", "2c", 0.25, 0.25, 0.6317]], "relaxed_in": "r²SCAN", "starting_structure": "a measured one from the Crystallography Open Database"}, "ground_state": {"method": "r²SCAN", "program": "dft", "energy_above_hull_meV_per_atom": 0, "band_gap_eV": 4.56, "magnetic_order": "none"}, "notes_on_the_results": {"notes": ["The gap with spin–orbit coupling is HSE06's, less the 0.04 eV that the coupling takes from the gap in r²SCAN on this structure."], "on_the_method": {"known_error": "In our tests on crystals other than halides to which it gave 4 to 6 eV, HSE06 missed 14 measured band gaps by 0.4 eV on average, nearly always too narrow, and 28 edges of absorption by as much, either way."}}, "run_times": {"this_property": ["HSE06 single point with band energies (6 atoms, 75 k-points, bands at 7 k-points): 9 s on 16 vCPUs (AMD EPYC).", "r²SCAN+SOC single point with band energies (6 atoms, 72 k-points, with a search for the band edges over many further k-points): 7 s on 16 vCPUs (AMD EPYC).", "Together these used 4.3 vCPU-minutes.", "Of these, the runs added for a study of the band edges with spin–orbit coupling (methods run: r²SCAN+SOC) used 1.9 vCPU-minutes.", "A calculation may also rest on runs that weren't added for it."]}}